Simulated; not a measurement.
{"formula": "CsClO4", "space_group": "F-43m", "property": "orbital make-up of the electronic states", "method": {"name": "r²SCAN, with Löwdin's projections of the states", "program": "our DFT code", "known_error": "In our tests on 61 crystals, our DFT code and VASP agreed within 0.05 eV on a centre and 1 point on a share nine times in ten, but another choice of orbitals often changes a share by 10 to 60% of itself, and typically moves a centre by 0.1 eV, or by 0.3 for an early metal's d and 0.7 for a metal's p."}, "notes": ["Our DFT code projects the states on free atoms' orbitals, made orthogonal by Löwdin's method, and our own script averages over energy, so counts and shares are approximate.", "A shell's centre is the mean energy of the middle 80% of its filled states, over all its element's atoms, and its marks are the means around their 10% and 90% points. Its count includes its share of the bonds, so a formally empty shell has one too.", "What a shell has below the lowest energy that is counted, as in the 2s bands of N, O and F, is left out, so its count can be short.", "Energies are from the valence-band top, and states are counted down to −12 eV, or −17 for Cs 5p. A shell may have gaps between its marks, so its centre is a mean and needn't be a level. Weight in a distant band can pull a mark far out, and the centre too.", "The shares of the highest filled and the lowest empty state are means over any states that are degenerate with them. Those within 0.3 eV can differ, since a flatter band nearby can outweigh that state.", "The empty d shell of Cs isn't projected on, so the other atoms' shares take in part of that weight.", "These states are calculated without spin–orbit coupling, which would split Cs 5p.", "The remaining notes are on the crystal's structure and ground state.", "A real form can lie above another if it is made at high pressure or temperature. DFT can also misrank two forms, as r²SCAN puts rutile above anatase, and hcp Co above bcc.", "The gap in r²SCAN is typically 20 to 30% too narrow, by our tests."], "caution": "Some of these results are doubtful; see the notes after them.", "values": {"filled_shells": {"Cs 5p": {"electrons_per_atom": 6.0, "centre_eV": -5.43, "lower_mark_eV": -5.5, "upper_mark_eV": -4.7}, "Cl 3p": {"electrons_per_atom": 1.4, "centre_eV": -6.96, "lower_mark_eV": -7.2, "upper_mark_eV": -5.8}, "O 2p": {"electrons_per_atom": 4.7, "centre_eV": -2.49, "lower_mark_eV": -7.1, "upper_mark_eV": -0.1}}, "shares_within_0.3_eV_of_the_valence_band_top_percent": {"O 2p": 99, "the rest": 1}, "shares_within_0.3_eV_of_the_conduction_band_bottom_percent": {"O 2p": 6, "the rest": 94}, "shares_of_the_highest_filled_state_percent": {"O 2p": 100}, "shares_of_the_lowest_empty_state_percent": {"O 2p": 5, "the rest": 95}}, "structure": {"cell": {"a": 7.895}, "sites": [["Cs", "4a", 0, 0, 0], ["Cl", "4b", 0.5, 0.5, 0.5], ["O", "16e", 0.3939, 0.3939, 0.3939]], "relaxed_in": "r²SCAN", "starting_structure": "a calculated one from the Materials Project"}, "ground_state": {"method": "r²SCAN", "program": "our DFT code", "energy_above_hull_meV_per_atom": 32, "magnetic_order": "none"}, "notes_on_the_results": {"notes": ["The highest energy at which Cs 5p holds most of the states is −5.22 eV, and the next band begins 2.10 eV above that.", "The rest of the states lies in shells that aren't named, such as most elements' outer s, or in no orbital, as between the atoms. At the conduction-band bottom it is so large that the named shells are a poor description. Most metals' empty p shells aren't projected on, so their neighbours' counts and shares take in part of that weight.", "The remaining notes are on the crystal's structure and ground state.", "Another structure of this formula, one from the Materials Project in space group Pnma, lies 15 meV per atom below the crystal."]}, "run_times": {"this_property": ["Our DFT code, r²SCAN single point with density of states (6 atoms, 6×6×6 k-mesh, 12×12×12 k-mesh for the density of states): 12 s on 4 vCPUs (AMD EPYC)."]}}